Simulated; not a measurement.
{"material": "Er on GaN(10-10)", "family": "contacts to nitride semiconductors", "design": {"semiconductor": "GaN", "face": "(10-10)", "contact": "Er"}, "name": "Er on GaN(10-10)", "semiconductor": "GaN", "semiconductor_face": "(10-10)", "contact": "Er", "contact_structure": "hcp", "contact_space_group": "P6_3/mmc", "spin": "none, so any magnetic order is left out", "terminating_element": null, "segregated_element": null, "method": "Periodic cells of alternating semiconductor and contact, each with two interfaces and its own orientation of the contact, which takes the strain. The learned potential PET-MAD chose each cell's endings and arrangement. Our DFT code then relaxed all but the semiconductor's middle in r²SCAN (PAW, 480 eV). That build's own runs of the bulk crystals set its energies and levels against tables of the crystals' lattices, energies of formation and HSE06 band edges. Those tables and the comparison with measurements were made beforehand, with older builds of our DFT code. A barrier joins r²SCAN's Fermi level to the bulk's HSE06 band edges through the electrostatic potential in that middle, with spin–orbit coupling in the valence edge. It and the interface energy are means of the cell's two interfaces. The interface energy is against the bulk semiconductor and the strained contact, whose strain energy is r²SCAN's, at the chemical potentials given, which are in the middle of any range that is left free, and against the pure element for any added atoms. What any stress in that crystal adds to their difference is taken out. The comparison with measurements doesn't test that strain energy. The interface energy with no reservoir has each cell at the potentials that favour it least, of those that the two crystals allow. A relaxation has settled once its forces are under 0.12 eV/Å and the next step promises under 0.03 eV, or once they are under 0.35 eV/Å and two steps have gained under 0.03 eV.", "check_against_measurements": {"summary": "This method failed its comparison with measurements on such contacts. Against published electron barriers of 13 contacts on GaN and AlN, it was 1.16 eV off (root mean square), though studies of n-type and p-type layers differ by more than that among themselves. Within one study, the difference between two contacts was 1.00 eV off, which is worse than the 0.42 eV of predicting none. AlGaN₂, BN, most compounds and interface energies are unchecked. That comparison came before the search was made to favour stoichiometric faces, and a rerun of most of its cases was still worse than predicting none. The calculated gaps of GaN and AlN are 3.15 and 5.61 eV, against a measured 3.43 (Liu et al., MRS Proceedings) and 6.02 (Physical Review B 82, 075208, 2010). So these values are this method's, and aren't known to be a real contact's.", "properties": {}}, "notes": ["the 4f electrons of Er are held in the core, as for a trivalent atom", "every interface is clean and at 0 K; the search lets the outer 3 to 4 Å of each crystal mix, which for a reactive metal can take up most or all of the contact, as that may be only 11 Å thick", "the search is short and can miss the lowest arrangement, and the barriers have no image lowering or band bending", "the k-mesh is shifted to leave out the zone's centre, so states at a band's very edge aren't sampled; a negative barrier means that the Fermi level lies in the band, and its size is rough", "VASP supplied the band edges' small steps from the k-mesh to the true extrema, and the spin–orbit shift", "the learned potential was given Y in place of Er"], "caution": "Some of these results are doubtful; see the notes after them.", "electron_barrier_eV": 0.65, "hole_barrier_eV": 2.5, "hse06_band_gap_eV": 3.15, "interface_energy_J_per_m2": -2.77, "interface_energy_with_no_reservoir_J_per_m2": -2.14, "values_are": "means over the cells", "cells_without_a_result": 0, "barrier_standard_error_eV": 0.52, "barrier_standard_error_is": "from the difference between a cell's two interfaces", "chemical_potentials_against_the_elements_eV": {"Ga": -0.65, "N": -0.65, "Er": 0.0}, "cells": [{"contact_face": "(0001)", "contact_strains_percent": [2.8, -3.4], "area_angstrom2": 33.1, "formula": "Er19Ga32N36", "electron_barrier_eV": 0.65, "hole_barrier_eV": 2.5, "interface_energy_J_per_m2": -2.77, "rough_electron_barriers_at_the_semiconductors_upper_and_lower_faces_from_the_field_in_its_middle_eV": [0.13, 1.17], "k_mesh": [6, 6, 1], "largest_force_eV_per_angstrom": 0.082, "relaxation_settled": true, "thickest_mixed_layer_angstrom": 4.0, "contact_atoms": 19, "contact_atoms_over_3.6_angstrom_from_the_semiconductors": 5, "structure_from_the_learned_potential": {"lattice_angstrom": [[3.188, 5.194, 0.0], [-3.188, 5.194, 0.0], [1.727, 1.145, 40.997]], "species": ["Er", "Er", "Er", "N", "Ga", "Er", "Er", "Er", "N", "N", "Ga", "Ga", "N", "N", "N", "N", "Ga", "Ga", "Ga", "Ga", "N", "N", "Ga", "N", "Ga", "N", "Ga", "N", "Ga", "N", "Ga", "N", "Ga", "N", "Ga", "N", "Ga", "N", "Ga", "N", "Ga", "N", "Ga", "N", "Ga", "N", "Ga", "N", "Ga", "N", "Ga", "N", "Ga", "N", "Ga", "Ga", "N", "N", "N", "N", "Ga", "Ga", "Ga", "Ga", "N", "N", "N", "Ga", "N", "Ga", "Er", "Er", "N", "N", "N", "Er", "Er", "Ga", "Er", "Er", "Er", "Er", "Er", "Er", "Er", "Er", "Er"], "cartesian_positions_angstrom": [[-2.606, 4.344, -15.355], [0.736, 6.101, -15.339], [0.767, 2.678, -14.593], [-0.3, 7.744, -14.419], [-0.671, 0.494, -13.077], [0.326, 7.974, -12.193], [-1.672, 5.579, -10.504], [1.56, 5.055, -10.367], [1.702, 2.817, -10.433], [-1.644, 3.197, -10.326], [-0.077, 2.607, -9.318], [0.056, 7.768, -9.167], [-0.067, 0.678, -9.122], [-0.013, 5.838, -9.121], [0.01, 3.23, -7.44], [-0.001, 8.448, -7.374], [-0.005, 5.184, -7.328], [-0.002, 10.411, -7.326], [-1.6, 7.785, -6.458], [1.606, 7.788, -6.452], [-1.594, 5.83, -6.416], [1.587, 5.832, -6.411], [1.594, 5.193, -4.584], [1.592, 3.236, -4.616], [-1.594, 5.195, -4.584], [-1.591, 3.238, -4.614], [0.0, 2.599, -3.682], [0.0, 0.642, -3.682], [0.0, 7.792, -3.682], [0.0, 5.836, -3.682], [0.0, 0.002, -1.841], [0.0, 8.433, -1.841], [0.0, 5.196, -1.841], [0.0, 3.239, -1.841], [1.594, 2.599, -0.92], [-1.594, 5.836, -0.92], [-1.594, 2.599, -0.92], [1.594, 5.836, -0.92], [-1.594, 5.196, 0.92], [-1.594, 3.239, 0.92], [1.594, 5.196, 0.92], [1.594, 3.239, 0.92], [0.0, 7.792, 1.841], [0.0, 5.836, 1.841], [0.0, 2.599, 1.841], [0.0, 0.642, 1.841], [0.0, 5.196, 3.682], [0.0, 3.239, 3.682], [0.0, 0.002, 3.682], [0.0, 8.433, 3.682], [-1.593, 2.602, 4.595], [1.596, 5.84, 4.596], [1.592, 2.6, 4.596], [-1.595, 5.838, 4.601], [1.604, 5.187, 6.399], [-1.595, 5.192, 6.409], [-1.596, 3.24, 6.465], [1.585, 3.234, 6.467], [0.014, 5.84, 7.31], [0.0, 0.64, 7.343], [-0.003, 7.792, 7.366], [-0.011, 2.601, 7.391], [0.019, 5.2, 9.079], [-0.005, 10.339, 9.114], [-0.028, 8.384, 9.257], [-0.023, 3.236, 9.295], [-1.549, 5.76, 10.11], [-1.61, 7.696, 10.161], [1.639, 5.776, 10.21], [1.543, 7.795, 10.282], [0.242, 4.749, 11.851], [-2.911, 5.414, 11.98], [-1.807, 3.424, 12.076], [1.206, 2.714, 12.133], [1.521, 5.904, 13.421], [-0.209, 7.602, 13.454], [-0.396, 2.557, 13.891], [-1.656, 5.264, 14.857], [1.434, 5.196, 15.568], [-2.069, 3.428, 17.05], [-2.097, 7.066, 17.098], [-0.848, 8.902, 19.844], [-0.862, 1.876, 19.975], [-0.758, 5.352, 19.832], [-2.007, 3.692, 22.724], [-1.899, 7.173, 22.69], [1.282, 5.337, 22.861]]}, "structure_relaxed_in_r2scan": {"lattice_angstrom": [[3.188, 5.194, 0.0], [-3.188, 5.194, 0.0], [1.769, 1.086, 40.193]], "species": ["Er", "Er", "Er", "N", "Ga", "Er", "Er", "Er", "N", "N", "Ga", "Ga", "N", "N", "N", "N", "Ga", "Ga", "Ga", "Ga", "N", "N", "Ga", "N", "Ga", "N", "Ga", "N", "Ga", "N", "Ga", "N", "Ga", "N", "Ga", "N", "Ga", "N", "Ga", "N", "Ga", "N", "Ga", "N", "Ga", "N", "Ga", "N", "Ga", "N", "Ga", "N", "Ga", "N", "Ga", "Ga", "N", "N", "N", "N", "Ga", "Ga", "Ga", "Ga", "N", "N", "N", "Ga", "N", "Ga", "Er", "Er", "N", "N", "N", "Er", "Er", "Ga", "Er", "Er", "Er", "Er", "Er", "Er", "Er", "Er", "Er"], "cartesian_positions_angstrom": [[-2.51, 4.4, -15.111], [0.8, 6.104, -15.073], [0.786, 2.726, -14.57], [-0.276, 7.796, -14.362], [-0.563, 0.613, -12.93], [0.238, 8.0, -12.104], [-1.65, 5.547, -10.48], [1.558, 5.078, -10.379], [1.702, 2.848, -10.391], [-1.657, 3.224, -10.282], [-0.066, 2.612, -9.336], [0.056, 7.776, -9.15], [-0.064, 0.676, -9.134], [0.002, 5.843, -9.114], [0.004, 3.228, -7.426], [-0.002, 8.456, -7.346], [-0.006, 5.181, -7.341], [-0.006, 10.416, -7.344], [-1.604, 7.788, -6.463], [1.605, 7.79, -6.457], [-1.596, 5.836, -6.417], [1.586, 5.838, -6.41], [1.594, 5.192, -4.597], [1.591, 3.236, -4.604], [-1.595, 5.195, -4.598], [-1.59, 3.238, -4.603], [0.0, 2.599, -3.682], [0.0, 0.642, -3.682], [0.0, 7.792, -3.682], [0.0, 5.836, -3.682], [0.0, 0.002, -1.841], [0.0, 8.433, -1.841], [0.0, 5.196, -1.841], [0.0, 3.239, -1.841], [1.594, 2.599, -0.92], [-1.594, 5.836, -0.92], [-1.594, 2.599, -0.92], [1.594, 5.836, -0.92], [-1.594, 5.196, 0.92], [-1.594, 3.239, 0.92], [1.594, 5.196, 0.92], [1.594, 3.239, 0.92], [0.0, 7.792, 1.841], [0.0, 5.836, 1.841], [0.0, 2.599, 1.841], [0.0, 0.642, 1.841], [0.0, 5.196, 3.682], [0.0, 3.239, 3.682], [0.0, 0.002, 3.682], [0.0, 8.433, 3.682], [-1.595, 2.601, 4.609], [1.596, 5.837, 4.598], [1.591, 2.599, 4.609], [-1.596, 5.835, 4.602], [1.594, 5.186, 6.421], [-1.605, 5.192, 6.43], [-1.606, 3.236, 6.465], [1.576, 3.231, 6.465], [0.002, 5.837, 7.32], [-0.01, 0.638, 7.354], [-0.014, 7.791, 7.392], [-0.021, 2.598, 7.414], [0.003, 5.202, 9.117], [-0.02, 10.346, 9.159], [-0.039, 8.39, 9.25], [-0.035, 3.236, 9.276], [-1.571, 5.766, 10.116], [-1.626, 7.704, 10.185], [1.61, 5.787, 10.207], [1.54, 7.802, 10.302], [0.32, 4.791, 11.906], [-2.83, 5.388, 12.044], [-1.784, 3.41, 12.076], [1.239, 2.779, 12.109], [1.592, 5.892, 13.4], [-0.203, 7.609, 13.452], [-0.388, 2.552, 13.824], [-1.574, 5.281, 14.703], [1.481, 5.223, 15.543], [-1.909, 3.512, 16.857], [-1.902, 7.07, 16.948], [-0.809, 8.958, 19.536], [-0.844, 1.93, 19.681], [-0.732, 5.378, 19.655], [-1.994, 3.672, 22.446], [-1.882, 7.17, 22.255], [1.332, 5.352, 22.435]]}}], "notes_on_the_results": {"known_limit": "This design's search didn't favour stoichiometric faces.", "notes": ["in cell 1 one or more of the contact's atoms have at least four N neighbours, as in their nitride, which the mixed layer's thickness can miss; the barrier is that of this reacted interface", "in cell 1 the two interfaces together hold much more N than the semiconductor's formula gives, as the search could add and remove atoms; a real contact with less N to draw on could have another barrier", "a thin film of so reactive a metal may not keep the strain whose energy is taken out of the interface energy, and that strain energy is worth about 0.05 J/m², or 2% of the interface energy", "at electron barriers under 0.29 eV the Fermi level is inside r²SCAN's own conduction band, whose electrons may hold the barrier up", "in its cell the two crystals have mixed, so the interface isn't abrupt: the barrier there is that of the mixed layer found, and not of the contact's own crystal and face, and the interface energy includes the heat of that reaction, as far as this thin cell and short search let it go", "the search could add or remove atoms at the chemical potentials given, as if from a reservoir, and the interface energy includes what that gained; had the two crystals been their only source, with pure elements left over, the same cells would give −2.14 J/m², or less if those elements reacted in turn", "the learned potential has this contact's own cell up to 4% from r²SCAN's, so its choice of cells is less sure", "the bulk lattices, and any relaxation that isn't's, with its printed forces, are from older builds, which hold a lanthanide's 4f shell in the core by other PAW files: pslibrary's, with an added f projector"]}, "run_times": ["structure search with the learned potential PET-MAD (87 atoms): 454 s on 16 vCPUs (AMD EPYC).", "r²SCAN relaxation in our DFT code (87 atoms): 238 s on 16 vCPUs (AMD EPYC).", "r²SCAN single point of a contact's cell in our DFT code (87 atoms): 252 s on 16 vCPUs (Intel Xeon).", "r²SCAN single point of the bulk semiconductor in our DFT code (4 atoms): 3 s on 16 vCPUs (AMD EPYC).", "r²SCAN single points of the bulk references in our DFT code (4 atoms): 4 s on 8 vCPUs (AMD EPYC).", "r²SCAN single points of the bulk references in our DFT code, 3 runs (2 to 4 atoms): 5 to 7 s each on 16 vCPUs (AMD EPYC, Intel Xeon).", "r²SCAN relaxation of the bulk contact, strained and unstrained, in our DFT code (2 atoms): 66 s on 4 vCPUs (Intel Xeon)."]}